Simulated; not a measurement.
{"formula": "YbAs", "space_group": "Fm-3m", "property": "relaxed structure and ground state", "method": {"name": "PBE0", "program": "dft", "in_general": "The crystal is relaxed with density functional theory in a plane-wave PAW code, using PBE0, a hybrid functional with a quarter of exact exchange, with spin. DFT starts from a learned potential's guess (PET-MAD or PET-OMat) where that lies near the starting structure, and from the starting structure too where the guess goes far. A few collinear magnetic orders are tried wherever a moment survives, and the relaxation keeps the starting symmetry unless such an order lowers it. All this is at 0 K, for perfectly ordered crystals, without zero-point energy, spin–orbit coupling, a Hubbard U or long-range dispersion forces. Here r²SCAN relaxes each crystal first and searches its magnetic orders. PBE0 then relaxes it again on a coarser k-mesh, and its energy is corrected to the usual mesh by the change that r²SCAN shows between the two. In HSE06, where we tested it, that leaves an error of about 2 meV per atom in an insulator, and up to 20 in a metal. Where both functionals give a crystal no moments and a gap of over 0.15 eV, and r²SCAN shows that the coarser mesh displaces its structure, that is corrected in the same way."}, "notes": ["Yb's 4f electrons are in the valence. Functionals often place such levels poorly, and we haven't tested PBE0 on them.", "PBE0 began from r²SCAN's result, and ran on a coarser k-mesh. Its energy is corrected to the usual mesh by the change that r²SCAN shows between the two, which in a metal leaves it uncertain by 5 to 20 meV per atom."], "structure": {"cell": {"a": 5.877}, "sites": [["Yb", "4a", 0, 0, 0], ["As", "4b", 0.5, 0.5, 0.5]], "relaxed_in": "PBE0", "starting_structure": "a measured one from the Crystallography Open Database", "before_relaxation": {"space_group": "Fm-3m", "cell": {"a": 5.698}, "sites": [["Yb", "4a", 0, 0, 0], ["As", "4b", 0.5, 0.5, 0.5]]}}, "values": {"volume_Å3_per_atom": 25.37, "density_g_per_cm3": 8.11, "formation_energy_eV_per_atom": -0.891, "band_gap_eV": 0.0, "magnetic_order": "none"}, "measured": ["Measured at an unlisted temperature: a = 5.698 Å (Wyckoff, Crystal Structures, volume 1, 1963; COD 9008770). The relaxed volume is 9.7% larger."], "notes_on_the_results": {"notes": ["Relaxed YbAs: space group Fm-3m, 2 atoms in the primitive cell, 25.37 Å³ per atom, 8.11 g/cm³", "Neighbours: Yb has 6 As at 2.94 Å [YbAs₆ octahedron]. As has 6 Yb at 2.94 Å.", "Formation energy: −0.891 eV per atom, from fcc Yb (space group Fm-3m) and grey As (space group R-3m).", "Magnetism: no moments. r²SCAN gives moments, which didn't survive in PBE0. Weak ones can be lost as a run starts, so that isn't certain.", "r²SCAN had relaxed the crystal to 24.09 Å³ per atom.", "Band gap (PBE0): none, so it is a metal."]}, "run_times": {"this_calculation": ["r²SCAN single point, 7 runs: from 2 s (2 atoms, 10×10×10 k-mesh, light settings) to 18 s (4 atoms, 2,048 k-points) on 4 vCPUs (AMD EPYC), summing to 63 s.", "r²SCAN relaxation, 2 runs (2 atoms, spin-polarised): 41 s (12×12×12 k-mesh, 7 steps) and 51 s (16×16×16 k-mesh, 4 steps) on 4 vCPUs (AMD EPYC).", "r²SCAN relaxation (4 atoms, 2,048 k-points, spin-polarised, 4 steps): 90 s on 16 vCPUs (AMD EPYC).", "PBE0 single point, 4 runs (spin-polarised): from 74 s (2 atoms, 1,024 k-points) to 7.3 min (4 atoms, 512 k-points) on 16 vCPUs (AMD EPYC), summing to 17 min.", "PBE0 relaxation (4 atoms, 512 k-points, 5 steps): 6.5 min on 16 vCPUs (AMD EPYC).", "Together these used 7.0 vCPU-hours."]}}